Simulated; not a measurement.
{"pair": "Xe–Au", "atomic_numbers": [54, 79], "series": ["Short-range repulsion between Xe and another atom", "Short-range repulsion between Au and another atom"], "about": "The energy of two neutral atoms as they're pushed together, over that of the separate atoms in the same method. It sets how an ion scatters and slows in plasma etching, sputtering and implantation. Each value is that of the lowest electronic state found with the nuclei at rest. A real collision can be too fast to stay in that state, and can eject electrons, and in a solid the neighbours change the last few eV.", "method": "All-electron calculations in PySCF, spin-unrestricted, with scalar relativity (spin-free X2C), Gaussian nuclei, density fitting and no spin–orbit coupling. The basis is Dyall's uncontracted all-electron triple-zeta one, to which we added even-tempered diffuse functions, and d and f functions in its gaps. It has no counterpoise correction. Of the functionals, r²SCAN is the main one, and only ωB97M-V has a term for dispersion.", "search": "At each distance r²SCAN searched the spins and the numbers of filled σ, π, δ and φ orbitals, in the like double-zeta basis, with real orbitals and the symmetry C2v. It moved one electron at a time, tried the neighbouring distances' configurations and orbitals, and tried opposite spins on the two atoms. The other methods ranked up to twelve of its configurations within 2 eV of its lowest, in that basis. Its own lowest few and each of theirs were then run in the triple-zeta basis, where each method gives its lowest. They all start from r²SCAN's orbitals, so they can miss a state that it puts higher or lacks, as where Hartree–Fock would part the two spins further, or slide into another of the same symmetry. No solution's stability was tested, so one may be a saddle point, and too high. For each free atom, up to eight within 2 eV were run in every method. A d-block atom was also run from every high-spin filling of its s and d orbitals, and of their hybrids. Under about 100 eV, Hartree–Fock then made a like search of its own for the pair, and gives the lower of its two results. MP2 and CCSD(T) weren't run on that search's states.", "correlated_methods": "CCSD(T) is unrestricted MP2 in the triple-zeta basis, plus the difference between CCSD(T) and MP2 in the double-zeta one, without its highest empty orbitals. For the pair it's the lowest over the configurations that are lowest in r²SCAN, ωB97M-V or MP2. A run with an amplitude over 0.6 has broken down, and isn't counted, for the pair or for an atom. CCSD(T) also needs the same Hartree–Fock determinant in both bases. So under 100 eV it isn't given where a jump in the difference between their MP2 correlation energies suggests otherwise, as at about 0.2% of points. MP2 and CCSD(T) correlate the outer 19 of the 133 electrons, and are given only at distances where a gap still lies between those and the rest. In MP2 tests of four heavy pairs that freeze shallow shells, that raised the repulsion by up to 4% at 20 to 110 eV, and by up to 16% at a few eV.", "formulas": "ZBL, Kr–C and Molière aren't calculations of this pair. They're the general screened Coulomb formulas that simulators of sputtering and implantation use, with the last two on Firsov's screening length, as in SDTrimSP's manual (Mutzke et al., report IPP 2019-02).", "numerical_checks": "A sample of 89 pairs was searched again, about twice as widely. Atoms with open d shells are the hardest to search, and there is one such atom in 39 of those pairs, and two in 14. Of the sample's 1845 distances, the second search was over 0.05 eV lower at 5 (at worst by 0.08 eV, for Mg–La at 2.2 Å, or 4% of its energy of 2.11 eV), and the first at 4 (at worst by 0.12 eV, for Br–Zr at 2 Å, or 7.1% of its energy of -1.67 eV). At 24 test geometries of 12 pairs, a much finer grid, exact integrals on the same density, and dropping fewer nearly dependent functions each moved r²SCAN's repulsion by at most 0.004 eV, and at most 0.7%.", "lab_check": "This sort of pair hasn't been checked against measurements, which we have only for pairs of noble gases. Pairs of noble gases missed our check against 26 curves of 14 pairs, which were fitted to the scattering of fast beams between 1954 and 1974, and mostly come from one review (Leonas, Sov. Phys. Usp. 15, 266 (1973)). At the middles of those curves, from 0.4 to 78 eV, r²SCAN's closest approach is off by a mean 5.4% (the mark was 5%, the signed mean is +3.7% and the worst 13%), CCSD(T)'s by 5.4% and the ZBL formula's by 9.7%. In its changes between pairs, of a mean 0.61 Å, r²SCAN is off by 21% (the mark was a third), with the right sign in 219 of the 222 over 0.1 Å.", "doubts": ["Some of these results are doubtful; see the notes after them."], "free_atoms_in_r²SCAN": {"Xe": {"spin": 0, "highest_filled_level_eV": -8.59}, "Au": {"spin": 1, "highest_filled_level_eV": -6.33}}, "energies_eV": [{"distance_Å": 0.4, "r²SCAN": 9013.1, "LDA": 8990.8, "PBE0": 9007.8, "ωB97M-V": 9012.8, "Hartree–Fock": 9023.4, "ZBL": 10026.2, "Kr–C": 8630.8, "Molière": 10520.4}, {"distance_Å": 0.45, "r²SCAN": 6306.9, "LDA": 6288.2, "PBE0": 6303.3, "ωB97M-V": 6307.7, "Hartree–Fock": 6318.3, "MP2": 6315.3, "CCSD(T)": 6315.9, "ZBL": 7049.9, "Kr–C": 5985.7, "Molière": 7576.5}, {"distance_Å": 0.5, "r²SCAN": 4571.5, "LDA": 4555.3, "PBE0": 4569.1, "ωB97M-V": 4573.0, "Hartree–Fock": 4585.2, "MP2": 4581.3, "CCSD(T)": 4582.1, "ZBL": 5071.5, "Kr–C": 4246.3, "Molière": 5537.7}, {"distance_Å": 0.6, "r²SCAN": 2562.6, "LDA": 2549.1, "PBE0": 2561.7, "ωB97M-V": 2565.2, "Hartree–Fock": 2579.8, "MP2": 2574.5, "CCSD(T)": 2575.5, "ZBL": 2766.7, "Kr–C": 2254.0, "Molière": 3053.6}, {"distance_Å": 0.7, "r²SCAN": 1486.0, "LDA": 1475.6, "PBE0": 1486.1, "ωB97M-V": 1488.8, "Hartree–Fock": 1503.1, "MP2": 1494.6, "CCSD(T)": 1497.0, "ZBL": 1591.4, "Kr–C": 1261.5, "Molière": 1734.8}, {"distance_Å": 0.8, "r²SCAN": 898.1, "LDA": 889.8, "PBE0": 898.3, "ωB97M-V": 900.6, "Hartree–Fock": 910.8, "MP2": 905.2, "CCSD(T)": 906.8, "ZBL": 952.5, "Kr–C": 732.9, "Molière": 1006.6}, {"distance_Å": 0.9, "r²SCAN": 563.9, "LDA": 556.7, "PBE0": 563.9, "ωB97M-V": 565.8, "Hartree–Fock": 574.3, "MP2": 569.7, "CCSD(T)": 570.8, "ZBL": 588.5, "Kr–C": 437.3, "Molière": 593.4}, {"distance_Å": 1.0, "r²SCAN": 357.1, "LDA": 351.4, "PBE0": 357.1, "ωB97M-V": 358.6, "Hartree–Fock": 365.9, "MP2": 361.0, "CCSD(T)": 362.2, "ZBL": 373.6, "Kr–C": 266.0, "Molière": 354.2}, {"distance_Å": 1.1, "r²SCAN": 227.7, "LDA": 223.3, "PBE0": 227.7, "ωB97M-V": 228.7, "Hartree–Fock": 234.1, "MP2": 230.2, "CCSD(T)": 231.2, "ZBL": 242.9, "Kr–C": 164.1, "Molière": 213.6}, {"distance_Å": 1.2, "r²SCAN": 146.4, "LDA": 143.0, "PBE0": 146.4, "ωB97M-V": 147.2, "Hartree–Fock": 151.1, "MP2": 148.0, "CCSD(T)": 148.8, "ZBL": 161.3, "Kr–C": 102.4, "Molière": 129.9}, {"distance_Å": 1.3, "r²SCAN": 95.01, "LDA": 92.37, "PBE0": 95.12, "ωB97M-V": 95.76, "Hartree–Fock": 98.71, "MP2": 95.94, "CCSD(T)": 96.65, "ZBL": 109.2, "Kr–C": 64.44, "Molière": 79.5}, {"distance_Å": 1.4, "r²SCAN": 62.15, "LDA": 60.02, "PBE0": 62.31, "ωB97M-V": 62.83, "Hartree–Fock": 65.22, "MP2": 62.67, "CCSD(T)": 63.33, "ZBL": 75.29, "Kr–C": 40.83, "Molière": 48.96}, {"distance_Å": 1.5, "r²SCAN": 40.81, "LDA": 39.05, "PBE0": 41.0, "ωB97M-V": 41.45, "Hartree–Fock": 43.47, "MP2": 41.09, "CCSD(T)": 41.7, "ZBL": 52.71, "Kr–C": 26.03, "Molière": 30.31}, {"distance_Å": 1.6, "r²SCAN": 26.78, "LDA": 25.29, "PBE0": 26.99, "ωB97M-V": 27.38, "Hartree–Fock": 29.15, "MP2": 26.93, "CCSD(T)": 27.49, "ZBL": 37.43, "Kr–C": 16.67, "Molière": 18.85}, {"distance_Å": 1.8, "r²SCAN": 11.29, "LDA": 10.2, "PBE0": 11.53, "ωB97M-V": 11.82, "Hartree–Fock": 13.24, "MP2": 11.35, "CCSD(T)": 11.8, "ZBL": 19.56, "Kr–C": 6.918, "Molière": 7.37}, {"distance_Å": 2.0, "r²SCAN": 4.489, "LDA": 3.664, "PBE0": 4.743, "ωB97M-V": 4.951, "Hartree–Fock": 6.12, "MP2": 4.552, "CCSD(T)": 4.877, "ZBL": 10.62, "Kr–C": 2.908, "Molière": 2.918}, {"distance_Å": 2.2, "r²SCAN": 1.601, "LDA": 0.955, "PBE0": 1.845, "ωB97M-V": 1.987, "Hartree–Fock": 2.955, "MP2": 1.697, "CCSD(T)": 1.907, "ZBL": 5.929, "Kr–C": 1.235, "Molière": 1.167}, {"distance_Å": 2.4, "r²SCAN": 0.443, "LDA": -0.075, "PBE0": 0.661, "ωB97M-V": 0.753, "Hartree–Fock": 1.548, "MP2": 0.568, "CCSD(T)": 0.692, "ZBL": 3.381, "Kr–C": 0.529, "Molière": 0.471}, {"distance_Å": 2.6, "r²SCAN": 0.019, "LDA": -0.4, "PBE0": 0.202, "ωB97M-V": 0.252, "Hartree–Fock": 0.896, "MP2": 0.151, "CCSD(T)": 0.223, "ZBL": 1.958, "Kr–C": 0.228, "Molière": 0.191}, {"distance_Å": 2.8, "r²SCAN": -0.113, "LDA": -0.448, "PBE0": 0.034, "ωB97M-V": 0.05, "Hartree–Fock": 0.56, "MP2": 0.001, "CCSD(T)": 0.049, "ZBL": 1.147, "Kr–C": 0.099, "Molière": 0.078}], "closest_approach": {"about": "The turning point of a head-on collision with that energy in the centre-of-mass frame, by interpolating each method's energies.", "values": [{"energy_eV": 1, "distance_Å": {"r²SCAN": 2.28, "LDA": 2.194, "PBE0": 2.322, "ωB97M-V": 2.343, "Hartree–Fock": 2.557, "MP2": 2.3, "CCSD(T)": 2.329, "ZBL": 2.852, "Kr–C": 2.25, "Molière": 2.234}, "formulas'_errors_in_%_of_r²SCAN's_distance": {"ZBL": 25.1, "Kr–C": -1.3, "Molière": -2.0}, "of_the_methods_but_Hartree–Fock": {"spread_in_%_of_r²SCAN's_distance": 6.5, "against_ZBL": "all stop the atoms closer together"}}, {"energy_eV": 3, "distance_Å": {"r²SCAN": 2.081, "LDA": 2.035, "PBE0": 2.099, "ωB97M-V": 2.111, "Hartree–Fock": 2.196, "MP2": 2.087, "CCSD(T)": 2.105, "ZBL": 2.443, "Kr–C": 1.993, "Molière": 1.994}, "formulas'_errors_in_%_of_r²SCAN's_distance": {"ZBL": 17.4, "Kr–C": -4.3, "Molière": -4.2}, "of_the_methods_but_Hartree–Fock": {"spread_in_%_of_r²SCAN's_distance": 3.7, "against_ZBL": "all stop the atoms closer together"}}, {"energy_eV": 10, "distance_Å": {"r²SCAN": 1.827, "LDA": 1.804, "PBE0": 1.833, "ωB97M-V": 1.839, "Hartree–Fock": 1.872, "MP2": 1.828, "CCSD(T)": 1.838, "ZBL": 2.02, "Kr–C": 1.716, "Molière": 1.735}, "formulas'_errors_in_%_of_r²SCAN's_distance": {"ZBL": 10.6, "Kr–C": -6.1, "Molière": -5.1}, "of_the_methods_but_Hartree–Fock": {"spread_in_%_of_r²SCAN's_distance": 1.9, "against_ZBL": "all stop the atoms closer together"}}, {"energy_eV": 30, "distance_Å": {"r²SCAN": 1.573, "LDA": 1.561, "PBE0": 1.575, "ωB97M-V": 1.578, "Hartree–Fock": 1.593, "MP2": 1.575, "CCSD(T)": 1.579, "ZBL": 1.667, "Kr–C": 1.468, "Molière": 1.502}, "formulas'_errors_in_%_of_r²SCAN's_distance": {"ZBL": 5.9, "Kr–C": -6.7, "Molière": -4.5}, "of_the_methods_but_Hartree–Fock": {"spread_in_%_of_r²SCAN's_distance": 1.2, "against_ZBL": "all stop the atoms closer together"}}, {"energy_eV": 100, "distance_Å": {"r²SCAN": 1.288, "LDA": 1.282, "PBE0": 1.288, "ωB97M-V": 1.29, "Hartree–Fock": 1.297, "MP2": 1.29, "CCSD(T)": 1.292, "ZBL": 1.323, "Kr–C": 1.205, "Molière": 1.253}, "formulas'_errors_in_%_of_r²SCAN's_distance": {"ZBL": 2.7, "Kr–C": -6.4, "Molière": -2.7}, "of_the_methods_but_Hartree–Fock": {"spread_in_%_of_r²SCAN's_distance": 0.8, "against_ZBL": "all stop the atoms closer together"}}, {"energy_eV": 300, "distance_Å": {"r²SCAN": 1.039, "LDA": 1.035, "PBE0": 1.039, "ωB97M-V": 1.039, "Hartree–Fock": 1.044, "MP2": 1.041, "CCSD(T)": 1.042, "ZBL": 1.05, "Kr–C": 0.975, "Molière": 1.033}, "formulas'_errors_in_%_of_r²SCAN's_distance": {"ZBL": 1.1, "Kr–C": -6.1, "Molière": -0.6}, "of_the_methods_but_Hartree–Fock": {"spread_in_%_of_r²SCAN's_distance": 0.7, "against_ZBL": "all stop the atoms closer together"}}, {"energy_eV": 1000, "distance_Å": {"r²SCAN": 0.778, "LDA": 0.776, "PBE0": 0.778, "ωB97M-V": 0.778, "Hartree–Fock": 0.781, "MP2": 0.779, "CCSD(T)": 0.78, "ZBL": 0.79, "Kr–C": 0.742, "Molière": 0.801}, "formulas'_errors_in_%_of_r²SCAN's_distance": {"ZBL": 1.6, "Kr–C": -4.6, "Molière": 3.0}, "of_the_methods_but_Hartree–Fock": {"spread_in_%_of_r²SCAN's_distance": 0.5, "against_ZBL": "all stop the atoms closer together"}}, {"energy_eV": 3000, "distance_Å": {"r²SCAN": 0.572, "LDA": 0.571, "PBE0": 0.572, "ωB97M-V": 0.572, "Hartree–Fock": 0.573, "MP2": 0.573, "CCSD(T)": 0.573, "ZBL": 0.586, "Kr–C": 0.554, "Molière": 0.603}, "formulas'_errors_in_%_of_r²SCAN's_distance": {"ZBL": 2.5, "Kr–C": -3.2, "Molière": 5.5}, "of_the_methods_but_Hartree–Fock": {"spread_in_%_of_r²SCAN's_distance": 0.3, "against_ZBL": "all stop the atoms closer together"}}]}, "momentum_transfer_cross_section": {"about": "The classical scattering integral of 1 − cos θ over the impact area, at that energy in the centre-of-mass frame, by our own quadrature. A calculated curve counts only where it's positive, so the pair's attraction is left out. The nuclear stopping is the energy that the moving atom loses to one at rest, integrated over the impact area, and so is that area times half its loss in a head-on collision. It's for the elements' mean masses, and leaves out electronic stopping.", "values": [{"energy_eV": 100, "area_Å²": {"r²SCAN": 5.9, "LDA": 5.84, "PBE0": 5.89, "ωB97M-V": 5.91, "MP2": 5.91, "CCSD(T)": 5.93, "ZBL": 6.3, "Kr–C": 5.13, "Molière": 5.48}, "formulas'_errors_in_%_of_r²SCAN's_area": {"ZBL": 6.8, "Kr–C": -13.0, "Molière": -7.0}, "nuclear_stopping": {"Xe on Au": {"energy_in_the_laboratory_eV": 167, "eV_Å²": {"r²SCAN": 472.0, "ZBL": 504.0}}, "Au on Xe": {"energy_in_the_laboratory_eV": 250, "eV_Å²": {"r²SCAN": 708.0, "ZBL": 756.0}}}}, {"energy_eV": 300, "area_Å²": {"r²SCAN": 3.92, "LDA": 3.89, "PBE0": 3.92, "ωB97M-V": 3.93, "MP2": 3.94, "CCSD(T)": 3.94, "ZBL": 4.03, "Kr–C": 3.44, "Molière": 3.8}, "formulas'_errors_in_%_of_r²SCAN's_area": {"ZBL": 2.8, "Kr–C": -12.2, "Molière": -3.0}, "nuclear_stopping": {"Xe on Au": {"energy_in_the_laboratory_eV": 500, "eV_Å²": {"r²SCAN": 941.0, "ZBL": 967.0}}, "Au on Xe": {"energy_in_the_laboratory_eV": 750, "eV_Å²": {"r²SCAN": 1410.0, "ZBL": 1450.0}}}}, {"energy_eV": 1000, "area_Å²": {"r²SCAN": 2.3, "LDA": 2.29, "PBE0": 2.3, "ωB97M-V": 2.3, "MP2": 2.31, "CCSD(T)": 2.31, "ZBL": 2.34, "Kr–C": 2.06, "Molière": 2.37}, "formulas'_errors_in_%_of_r²SCAN's_area": {"ZBL": 1.9, "Kr–C": -10.4, "Molière": 3.1}, "nuclear_stopping": {"Xe on Au": {"energy_in_the_laboratory_eV": 1667, "eV_Å²": {"r²SCAN": 1840.0, "ZBL": 1870.0}}, "Au on Xe": {"energy_in_the_laboratory_eV": 2500, "eV_Å²": {"r²SCAN": 2760.0, "ZBL": 2810.0}}}}, {"energy_eV": 3000, "area_Å²": {"r²SCAN": 1.28, "LDA": 1.28, "PBE0": 1.28, "ωB97M-V": 1.29, "MP2": 1.29, "CCSD(T)": 1.29, "ZBL": 1.33, "Kr–C": 1.19, "Molière": 1.4}, "formulas'_errors_in_%_of_r²SCAN's_area": {"ZBL": 3.8, "Kr–C": -7.7, "Molière": 9.2}, "nuclear_stopping": {"Xe on Au": {"energy_in_the_laboratory_eV": 5000, "eV_Å²": {"r²SCAN": 3080.0, "ZBL": 3200.0}}, "Au on Xe": {"energy_in_the_laboratory_eV": 7501, "eV_Å²": {"r²SCAN": 4620.0, "ZBL": 4800.0}}}}]}, "electronic_states": {"about": "In r²SCAN. The screening is the energy as a share of the bare nuclei's repulsion. The spin is the excess of electrons with one spin over those with the other, or 2S. Where S² is well over S(S + 1), the determinant mixes several spin states, and its spin needn't be the true ground state's. Other methods' spins are given where their lowest configuration's differs. A dipole is positive if the second atom's end is. The next configuration's energy is over the lowest's, and is given only where one that was run lies within 1 eV. It has to differ in its numbers of σ, π, δ or φ electrons, or of doubly filled orbitals.", "values": [{"distance_Å": 0.4, "screening": 0.0587, "electrons": "46 σ, 54 π, 25 δ, 8 φ", "spin": 3, "S²": 3.76, "highest_filled_level_eV": -3.79, "dipole_D": -2.93, "next_configuration_eV": 0.79, "starts_tried": 16}, {"distance_Å": 0.45, "screening": 0.0462, "electrons": "46 σ, 54 π, 25 δ, 8 φ", "spin": 3, "S²": 3.76, "highest_filled_level_eV": -3.93, "dipole_D": -3.59, "next_configuration_eV": 0.13, "starts_tried": 22}, {"distance_Å": 0.5, "screening": 0.0372, "electrons": "46 σ, 53 π, 26 δ, 8 φ", "spin": 3, "S²": 3.76, "highest_filled_level_eV": -3.58, "dipole_D": -0.9, "next_configuration_eV": 0.7, "starts_tried": 21}, {"distance_Å": 0.6, "screening": 0.025, "electrons": "46 σ, 54 π, 25 δ, 8 φ", "spin": 3, "S²": 3.76, "highest_filled_level_eV": -4.14, "dipole_D": -2.71, "spin_in_other_methods": {"Hartree–Fock": 5}, "next_configuration_eV": 0.39, "starts_tried": 24}, {"distance_Å": 0.7, "screening": 0.0169, "electrons": "46 σ, 56 π, 26 δ, 5 φ", "spin": 3, "S²": 3.76, "highest_filled_level_eV": -2.87, "dipole_D": -2.1, "next_configuration_eV": 0.75, "starts_tried": 28}, {"distance_Å": 0.8, "screening": 0.0117, "electrons": "47 σ, 56 π, 26 δ, 4 φ", "spin": 3, "S²": 3.76, "highest_filled_level_eV": -2.16, "dipole_D": -0.1, "next_configuration_eV": 0.32, "starts_tried": 25}, {"distance_Å": 0.9, "screening": 0.00826, "electrons": "49 σ, 56 π, 24 δ, 4 φ", "spin": 1, "S²": 1.23, "highest_filled_level_eV": -2.64, "dipole_D": 0.01, "spin_in_other_methods": {"Hartree–Fock": 3}, "next_configuration_eV": 0.37, "starts_tried": 18}, {"distance_Å": 1.0, "screening": 0.00581, "electrons": "49 σ, 56 π, 24 δ, 4 φ", "spin": 1, "S²": 0.76, "highest_filled_level_eV": -2.49, "dipole_D": -1.25, "starts_tried": 10}, {"distance_Å": 1.1, "screening": 0.00408, "electrons": "49 σ, 56 π, 24 δ, 4 φ", "spin": 1, "S²": 0.75, "highest_filled_level_eV": -2.66, "dipole_D": -2.08, "starts_tried": 8}, {"distance_Å": 1.2, "screening": 0.00286, "electrons": "49 σ, 56 π, 24 δ, 4 φ", "spin": 1, "S²": 0.75, "highest_filled_level_eV": -2.94, "dipole_D": -2.29, "starts_tried": 6}, {"distance_Å": 1.3, "screening": 0.00201, "electrons": "49 σ, 56 π, 24 δ, 4 φ", "spin": 1, "S²": 0.75, "highest_filled_level_eV": -3.21, "dipole_D": -2.22, "starts_tried": 6}, {"distance_Å": 1.4, "screening": 0.00142, "electrons": "49 σ, 56 π, 24 δ, 4 φ", "spin": 1, "S²": 0.75, "highest_filled_level_eV": -3.44, "dipole_D": -2.12, "starts_tried": 6}, {"distance_Å": 1.5, "screening": 0.000997, "electrons": "49 σ, 56 π, 24 δ, 4 φ", "spin": 1, "S²": 0.76, "highest_filled_level_eV": -3.62, "dipole_D": -2.1, "starts_tried": 6}, {"distance_Å": 1.6, "screening": 0.000698, "electrons": "49 σ, 56 π, 24 δ, 4 φ", "spin": 1, "S²": 0.76, "highest_filled_level_eV": -3.77, "dipole_D": -2.15, "starts_tried": 6}, {"distance_Å": 1.8, "screening": 0.000331, "electrons": "49 σ, 56 π, 24 δ, 4 φ", "spin": 1, "S²": 0.76, "highest_filled_level_eV": -4.02, "dipole_D": -2.37, "starts_tried": 6}, {"distance_Å": 2.0, "screening": 0.000146, "electrons": "49 σ, 56 π, 24 δ, 4 φ", "spin": 1, "S²": 0.76, "highest_filled_level_eV": -4.29, "dipole_D": -2.61, "starts_tried": 6}, {"distance_Å": 2.2, "screening": 5.74e-05, "electrons": "49 σ, 56 π, 24 δ, 4 φ", "spin": 1, "S²": 0.76, "highest_filled_level_eV": -4.59, "dipole_D": -2.73, "starts_tried": 5}, {"distance_Å": 2.4, "screening": 1.73e-05, "electrons": "49 σ, 56 π, 24 δ, 4 φ", "spin": 1, "S²": 0.76, "highest_filled_level_eV": -4.89, "dipole_D": -2.67, "starts_tried": 8}, {"distance_Å": 2.6, "screening": 8.02e-07, "electrons": "49 σ, 56 π, 24 δ, 4 φ", "spin": 1, "S²": 0.76, "highest_filled_level_eV": -5.16, "dipole_D": -2.44, "starts_tried": 8}, {"distance_Å": 2.8, "screening": -5.13e-06, "electrons": "49 σ, 56 π, 24 δ, 4 φ", "spin": 1, "S²": 0.75, "highest_filled_level_eV": -5.41, "dipole_D": -2.08, "starts_tried": 8}]}, "convergence_with_the_basis": [{"distance_Å": 0.6, "r²SCAN_eV": {"double_zeta": 2610.9, "triple_zeta": 2562.6, "quadruple_zeta": 2549.3}, "triple_over_quadruple_in_%": 0.5}, {"distance_Å": 1.0, "r²SCAN_eV": {"double_zeta": 363.3, "triple_zeta": 357.1, "quadruple_zeta": 355.1}, "triple_over_quadruple_in_%": 0.6}, {"distance_Å": 1.6, "r²SCAN_eV": {"double_zeta": 27.52, "triple_zeta": 26.78, "quadruple_zeta": 26.53}, "triple_over_quadruple_in_%": 0.9}, {"distance_Å": 2.0, "r²SCAN_eV": {"double_zeta": 4.692, "triple_zeta": 4.489, "quadruple_zeta": 4.422}, "triple_over_quadruple_in_%": 1.5}], "against_VASP": {"about": "How close VASP's PAW files can come. These are other runs than those above: r²SCAN without spin and with Fermi smearing of 0.3 eV, for the pair and its atoms, so that both codes treat spin and occupations alike. The values are free energies. VASP had its PBE-made files, a cubic box of 11 Å and the stated cutoff. Its error is against PySCF with all electrons, and includes those of its frozen cores, its overlapping spheres, its cutoff and its box, and that of PySCF's basis. The box's reached 3.5% in tests with Cs, at 3 eV. VASP's error is given as a percentage only where the all-electron repulsion is over 3 eV. A null is a run that didn't converge or finish, as VASP's may not where its spheres overlap far.", "values": [{"distance_Å": 1.1, "all_electrons_eV": 227.6, "VASP_eV": {"Xe and Au at 400 eV": 228.6, "Xe_sv_GW and Au_sv_GW at 900 eV": 241.2}, "error_in_%": {"Xe and Au at 400 eV": 0.4, "Xe_sv_GW and Au_sv_GW at 900 eV": 6.0}}, {"distance_Å": 1.2, "all_electrons_eV": 146.4, "VASP_eV": {"Xe and Au at 400 eV": 160.2, "Xe_sv_GW and Au_sv_GW at 900 eV": 157.8}, "error_in_%": {"Xe and Au at 400 eV": 9.4, "Xe_sv_GW and Au_sv_GW at 900 eV": 7.8}}, {"distance_Å": 1.3, "all_electrons_eV": 95.07, "VASP_eV": {"Xe and Au at 400 eV": 110.4, "Xe_sv_GW and Au_sv_GW at 900 eV": 103.4}, "error_in_%": {"Xe and Au at 400 eV": 16.1, "Xe_sv_GW and Au_sv_GW at 900 eV": 8.7}}, {"distance_Å": 1.4, "all_electrons_eV": 62.25, "VASP_eV": {"Xe and Au at 400 eV": 74.82, "Xe_sv_GW and Au_sv_GW at 900 eV": 67.18}, "error_in_%": {"Xe and Au at 400 eV": 20.2, "Xe_sv_GW and Au_sv_GW at 900 eV": 7.9}}, {"distance_Å": 1.5, "all_electrons_eV": 40.94, "VASP_eV": {"Xe and Au at 400 eV": 49.98, "Xe_sv_GW and Au_sv_GW at 900 eV": 43.18}, "error_in_%": {"Xe and Au at 400 eV": 22.1, "Xe_sv_GW and Au_sv_GW at 900 eV": 5.5}}, {"distance_Å": 1.6, "all_electrons_eV": 26.93, "VASP_eV": {"Xe and Au at 400 eV": 32.93, "Xe_sv_GW and Au_sv_GW at 900 eV": 27.75}, "error_in_%": {"Xe and Au at 400 eV": 22.3, "Xe_sv_GW and Au_sv_GW at 900 eV": 3.1}}, {"distance_Å": 1.8, "all_electrons_eV": 11.46, "VASP_eV": {"Xe and Au at 400 eV": 13.82, "Xe_sv_GW and Au_sv_GW at 900 eV": 11.5}, "error_in_%": {"Xe and Au at 400 eV": 20.6, "Xe_sv_GW and Au_sv_GW at 900 eV": 0.4}}, {"distance_Å": 2.0, "all_electrons_eV": 4.655, "VASP_eV": {"Xe and Au at 400 eV": 5.601, "Xe_sv_GW and Au_sv_GW at 900 eV": 4.636}, "error_in_%": {"Xe and Au at 400 eV": 20.3, "Xe_sv_GW and Au_sv_GW at 900 eV": -0.4}}, {"distance_Å": 2.2, "all_electrons_eV": 1.737, "VASP_eV": {"Xe and Au at 400 eV": 2.147, "Xe_sv_GW and Au_sv_GW at 900 eV": 1.729}}, {"distance_Å": 2.4, "all_electrons_eV": 0.535, "VASP_eV": {"Xe and Au at 400 eV": 0.718, "Xe_sv_GW and Au_sv_GW at 900 eV": 0.533}}]}, "notes_on_the_results": {"doubts": ["At 0.8, 0.9 Å a coupled-cluster amplitude is over 0.25, so one determinant describes the pair poorly, and MP2 and CCSD(T) are less sure there."]}, "run_times": ["a free atom's levels in PySCF, in r²SCAN and then Hartree–Fock, to choose its frozen core, 2 runs (1 atoms): 4 to 28 s each on 16 vCPUs (AMD EPYC).", "all-electron runs of a free atom in PySCF: a search of its configurations in r²SCAN, and then LDA, PBE0, ωB97M-V, Hartree–Fock, MP2 and CCSD(T), 2 runs (1 atoms): 23 to 216 s each on 16 vCPUs (AMD EPYC).", "all-electron runs of the pair at each distance in PySCF: a search of its configurations in r²SCAN, and then LDA, PBE0, ωB97M-V, Hartree–Fock, MP2 and CCSD(T) (2 atoms): 10,773 s on 32 vCPUs (Intel Xeon).", "a search of the pair's configurations, in all-electron Hartree–Fock in PySCF (2 atoms): 1,101 s on 32 vCPUs (Intel Xeon).", "all-electron runs of a free atom in PySCF, from each high-spin filling of its s and d orbitals: r²SCAN, LDA, PBE0, ωB97M-V, Hartree–Fock, MP2 and CCSD(T) (1 atoms): 109 s on 16 vCPUs (AMD EPYC).", "all-electron r²SCAN single points without spin in PySCF, of the pair and its atoms (2 atoms): 393 s on 16 vCPUs (Intel Xeon)."]}